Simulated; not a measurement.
{"formula": "K2LiIF6", "space_group": "P-1", "property": "relaxed structure and formation energy", "method": {"name": "r²SCAN", "program": "dft", "known_error": "On oxides and halides in our tests, it missed measured formation enthalpies by 0.07 eV per atom and volumes by 1% on average. Its competing phases and elements may have used any of our builds. Put on one zero, their energies agreed within 0.13 meV per atom in nine of ten, but about one magnetic run in fifty ended in another state."}, "notes": ["A learned potential took the relaxation's first steps, and DFT finished it. No distortion of lower symmetry was looked for, except any that an order of spins or orbitals brings, so the crystal may be unstable against one.", "The values with spin–orbit coupling rest on a further run, with no atom moved. All the others leave it out.", "The hull is built from a list of measured and predicted phases of these elements, in the same method. Most of those were relaxed by a learned potential and then loosely by DFT, which in a few left the potential's cell as it was.", "A label such as F1 counts that element's sites, in the structure's order.", "The formation energy is relative to bcc K, bcc Li, solid I₂ and F₂ molecules.", "Our list of phases has no other structure of this formula, so none was compared.", "The gap of a halide in r²SCAN is typically 25 to 35% too narrow, by our tests."], "caution": "Some of these results are doubtful; see the notes after them.", "structure": {"cell": {"a": 4.956, "b": 6.243, "c": 6.477, "alpha": 111.16, "beta": 91.2, "gamma": 108.92}, "sites": [["K", "2i", 0.2662, 0.5643, 0.8149], ["Li", "1a", 0, 0, 0], ["I", "1f", 0.5, 0, 0.5], ["F", "2i", 0.1055, 0.8041, 0.5446], ["F", "2i", 0.1887, 0.3206, 0.0665], ["F", "2i", 0.3525, 0.9766, 0.1945]], "relaxed_in": "r²SCAN", "before_relaxation": {"source": "a calculated one from the Alexandria database", "space_group": "P-1", "cell": {"a": 4.916, "b": 6.511, "c": 7.114, "alpha": 98.01, "beta": 102.15, "gamma": 108.75}, "sites": [["K", "2i", 0.2377, 0.5869, 0.8344], ["Li", "1a", 0, 0, 0], ["I", "1f", 0.5, 0, 0.5], ["F", "2i", 0.1083, 0.7507, 0.4836], ["F", "2i", 0.1848, 0.3002, 0.0647], ["F", "2i", 0.4027, 0.9544, 0.1976]]}}, "values": {"formation_energy_eV_per_atom": -2.368, "energy_above_hull_meV_per_atom": 83, "cohesive_energy_eV_per_atom": 3.35, "band_gap_eV": 3.81, "gap_is_direct": false, "least_direct_gap_eV": 3.85, "density_g_per_cm3": 3.1, "volume_Å3_per_atom": 17.46, "magnetic_order": "none", "formation_energy_with_spin_orbit_eV_per_atom": -2.368, "band_gap_with_spin_orbit_eV": 3.77, "least_direct_gap_with_spin_orbit_eV": 3.81, "dimensions_of_bonding": 3, "is_polar": false, "nearest_neighbours_Å": {"Li–F": 1.79, "I–F": 2.03, "K–F": 2.56}, "neighbours": {"K": "7 F at 2.56 to 2.92 Å", "Li": "4 F (2 at 1.79 and 2 at 2.21 Å, the nearest two 180° apart) [LiF₄ square, uneven bonds]", "I": "4 F at 2.03 Å [IF₄ square, angles 86 to 94°]", "F1": "1 I at 2.03 Å and 2 K at 2.70 and 2.92 Å", "F2": "1 Li at 1.79 Å and 3 K (1 at 2.56, 1 at 2.58 and 1 at 2.63 Å)", "F3": "1 I at 2.03 Å, 1 Li at 2.21 Å and 2 K at 2.74 and 2.90 Å"}, "shortest_distances_of_other_pairs_Å": {"K–Li": 3.26, "K–K": 3.69}, "lowest_mixture_of_other_formulas": [{"formula": "K2IF7", "space_group": "C2/c", "share_of_atoms": 0.6, "formation_energy_eV_per_atom": -2.247, "structure_is_from": "Alexandria"}, {"formula": "LiF", "space_group": "Fm-3m", "share_of_atoms": 0.2, "formation_energy_eV_per_atom": -3.171, "structure_is_from": "the Materials Project"}, {"formula": "KF", "space_group": "Fm-3m", "share_of_atoms": 0.16, "formation_energy_eV_per_atom": -2.929, "structure_is_from": "the Materials Project"}, {"formula": "I2", "share_of_atoms": 0.04}], "energy_above_that_mixture_meV_per_atom": 83}, "notes_on_the_results": {"notes": ["The crystal's relaxation moved far from the starting structure.", "Through its 4 F, Li shares corners with 2 I. Through its 4 F, I shares corners with 2 Li. That count leaves out K.", "No moments survive from a start with parallel spins.", "The band gap is indirect, from the zone-boundary point k = (0.5, −0.5, 0) to the zone-boundary point k = (0.5, 0, −0.5). The least direct gap lies at a point near k = (0.48, −0.12, 0.38). Here k is in the reciprocal axes of the conventional cell."]}, "run_times": {"relaxation_and_ground_state": ["The learned potential PET-MAD, first guess at the structure, which DFT may not use (10 atoms): 17 s on 4 vCPUs (AMD EPYC).", "r²SCAN single point, 2 runs (10 atoms): 6 s (36 k-points) and 25 s (60 k-points, spin-polarised) on 4 vCPUs (Intel Xeon).", "r²SCAN single point (10 atoms, 240 k-points): 8 s on 16 vCPUs (AMD EPYC).", "r²SCAN relaxation, 2 runs (10 atoms, 60 k-points): 14 s (2 steps) and 19 s (13 steps) on 16 vCPUs (Intel Xeon).", "r²SCAN single point with band energies (10 atoms, 60 k-points, bands at 225 k-points): 13 s on 16 vCPUs (Intel Xeon).", "r²SCAN single point with band energies (10 atoms, 60 k-points, bands at 55 k-points): 18 s on 4 vCPUs (Intel Xeon).", "r²SCAN+SOC single point with band energies (10 atoms, 36 k-points, bands at 14 k-points): 16 s on 16 vCPUs (Intel Xeon).", "Together these used 23 vCPU-minutes."]}}